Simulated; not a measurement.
{"molecule": "Al(iPr)Cl2", "what": "The cross section and rate for the ionisation of dichloro(isopropyl)aluminium by electrons, with its polarisability, in the gas", "formula": "C3H7AlCl2", "ligands": {"iPr": "isopropyl"}, "about": "Each species is calculated as one molecule in vacuum, in its lowest form found. Molecules are chosen to fill series, and some have never been made.", "series": ["The ions of M(iPr)Cl2, in the gas", "The ions of AlCl2X, in the gas", "The ions of Al(iPr)X2, in the gas", "The ions of Al(iPr)₃₋ₙClₙ, in the gas", "The ions of Al(iPr)Clₙ, in the gas"], "method": {"structure": "The lowest form found of the neutral, a singlet, from starts that the learned potential OrbMol-v2 proposed. It was relaxed in ωB97X-D3(BJ), in PySCF.", "cross_section": "The binary-encounter-Bethe (BEB) model of Kim and Rudd (Phys. Rev. A 50, 3954), a formula with no fitted constant, on the binding and kinetic energies of Hartree–Fock orbitals from PySCF 2.15.1. Those are in def2-TZVP. The level with the largest share (97%) of the orbital that ωB97X-D3(BJ)'s ion lacks is moved to ωB97M-V's vertical ionisation energy, as is any that lies above that, and the others keep Hartree–Fock's energies, which are often too deep. The rates depend strongly on those levels, so they're rougher than the peak. It's the total over all the ions that a collision gives, but leaves out excitation followed by autoionisation. Orbitals of like energies are listed together. Atoms beyond Ne have that basis uncontracted, and SBKJC core potentials, after Huo and Kim (Chem. Phys. Lett. 319, 576). Ionisation from those cores is left out.", "on_G₀W₀'s_levels": "The same sum, on ωB97X-D3(BJ)'s orbitals in that basis, with their binding energies from PySCF's G₀W₀ (density-fitted, by analytic continuation), and with no level moved. Each estimates a band of the photoelectron spectrum, without spin–orbit coupling, though beyond about 20 eV a real band often breaks up into satellites. Levels that DFT puts deeper than 40 eV only keep DFT's energies, and are marked so. A level's make-up is Löwdin's, in the free atoms' orbitals.", "dipole_and_polarisability": "ωB97M-V without its VV10 term, in PySCF, with all electrons in x2c-TZVPPall and diffuse functions. The polarisability is the electronic part alone, from the dipole in small static fields."}, "checks_against_measurements": ["On 13 measured peak cross sections of main-group molecules (etchants, CO2 and halides of Si, Ga, Ge and Sn), BEB on Hartree–Fock's levels is off by a mean of 1.54 Å² (20.6%), and it misses the limits that were set beforehand (20% in values, 50% in their differences, and 85% of those with the right sign). Its mean signed error is -9.8%, and its largest is 3.71 Å². Its differences between related molecules are 38% off, and 10 of the 11 that are clearly not zero have the right sign. On those 13, BEB on G₀W₀'s levels is off by 22.7%, and misses the limits too. On 7 more (alcohols, oxides of nitrogen and C2H2), which are too few to judge, the two are off by 12.5% and 20.6%, or 16.1% and 19.5% with a rough value for SiMe4.", "The rates, and the cross sections away from the peak, aren't checked.", "On 240 measured photoelectron bands up to 20 eV, of 50 small closed-shell molecules with no metal (matched in order), G₀W₀ is off by a mean of 0.24 eV (1.6%) and at most 1.0 eV, which passes the limit of 3% that was set beforehand. On 58 measured first bands of closed shells, many with heavy atoms, G₀W₀ is off by a mean of 0.15 eV (1.3%) and at most 0.5 eV, which passes the limit of 3% that was set beforehand. Radicals' aren't checked.", "On 16 measured polarisabilities (of hydrides, halides, three metallocenes and OsO4), ωB97M-V is off by a mean of 0.31 Å³ (3.6%), which passes the limit of 6% that was set beforehand, as do its trends. It had no case like this one, so this counts as unchecked."], "vertical_ionisation_energy_eV": {"ωB97M-V": 10.02, "PBE0-D3(BJ)": 9.79, "r²SCAN-D4": 9.59, "B2GP-PLYP-D3(BJ)": 9.99, "CCSD(T)": 10.12}, "Hartree–Fock_orbitals_[binding_eV,kinetic_eV,electrons]": [[10.9, 28.6, 2, "moved to the ionisation energy"], [12.4, 24.0, 2], [12.7, 22.7, 2], [13.1, 22.8, 4], [13.3, 27.8, 2], [13.3, 32.8, 2], [14.0, 23.6, 2], [14.8, 26.5, 2], [15.4, 27.0, 2], [15.5, 21.1, 2], [16.6, 24.3, 2], [17.1, 21.8, 2], [21.7, 32.6, 2], [25.5, 34.7, 2], [28.7, 33.6, 2], [29.5, 14.4, 4], [305.5, 435.9, 6]], "BEB_cross_section_Å²": {"12 eV": 0.284, "15 eV": 1.76, "20 eV": 5.79, "30 eV": 11.4, "50 eV": 15.8, "70 eV": 16.7, "100 eV": 16.0, "200 eV": 12.5, "500 eV": 7.16, "1000 eV": 4.3}, "its_peak": {"eV": 71, "Å²": 16.7}, "BEB_rate_coefficient_for_Maxwellian_electrons_m³_per_s": {"kT = 2 eV": {"value": 2.7e-16, "with_the_methods'_highest_and_lowest_ionisation_energies": [2.6e-16, 3.1e-16]}, "kT = 3 eV": {"value": 2.6e-15, "with_the_methods'_highest_and_lowest_ionisation_energies": [2.6e-15, 2.8e-15]}, "kT = 5 eV": {"value": 2e-14, "with_the_methods'_highest_and_lowest_ionisation_energies": [1.9e-14, 2e-14]}, "kT = 10 eV": {"value": 1.1e-13, "with_the_methods'_highest_and_lowest_ionisation_energies": [1.1e-13, 1.1e-13]}}, "on_G₀W₀'s_levels": {"G₀W₀_levels_[binding_eV,kinetic_eV,electrons,make-up]": [[10.3, 29.2, 2, "56% C 2p"], [11.8, 24.3, 2, "97% Cl 3p"], [12.1, 22.9, 2, "99% Cl 3p"], [12.5, 22.3, 2, "85% Cl 3p"], [12.5, 25.6, 4, "45% Cl 3p, 29% C 2p"], [12.5, 33.9, 2, "73% C 2p, 22% H 1s"], [13.3, 24.0, 2, "82% Cl 3p"], [14.0, 26.9, 2, "57% C 2p, 36% H 1s"], [14.5, 27.6, 2, "66% C 2p, 24% H 1s"], [14.7, 21.5, 2, "56% Cl 3p"], [15.6, 24.9, 2, "61% C 2p, 23% H 1s"], [15.9, 21.4, 2, "59% C 2p"], [19.5, 33.2, 2, "33% C 2s, 32% H 1s"], [22.6, 35.7, 2, "48% C 2s, 34% H 1s"], [24.9, 34.4, 2, "60% C 2s, 22% H 1s"], [25.0, 14.5, 4, "83% Cl 3s"], [279.6, 435.5, 6, "99% C 1s", "DFT's"]], "BEB_cross_section_Å²": {"12 eV": 0.24, "15 eV": 2.31, "20 eV": 6.85, "30 eV": 13.0, "50 eV": 17.7, "70 eV": 18.4, "100 eV": 17.5, "200 eV": 13.5, "500 eV": 7.71, "1000 eV": 4.62}, "its_peak": {"eV": 68, "Å²": 18.4}, "BEB_rate_coefficient_for_Maxwellian_electrons_m³_per_s": {"kT = 2 eV": 3.2e-16, "kT = 3 eV": 3.1e-15, "kT = 5 eV": 2.3e-14, "kT = 10 eV": 1.3e-13}, "agreement": "Its first level, at 10.32 eV, is 3% above ωB97M-V's vertical ionisation energy. Its peak is 10% above that on Hartree–Fock's levels, and its rate at kT = 3 eV is 21% above theirs."}, "in_ωB97M-V": {"dipole_moment_D": 2.15, "mean_polarisability_Å³": 13.3}, "atoms_in_ωB97X-D3(BJ)_Å": "Al 0.000 0.000 0.000; C -0.838 -1.469 2.340; C -1.221 -1.230 0.871; C -1.367 -2.542 0.085; H 0.137 -1.979 2.425; H -0.763 -0.528 2.909; H -1.583 -2.108 2.845; H -2.201 -0.714 0.857; H -0.418 -3.104 0.059; H -1.671 -2.369 -0.959; H -2.121 -3.201 0.550; Cl 0.337 -0.055 -2.061; Cl 1.030 1.465 1.077", "run_times": ["ωB97X-D3(BJ) relaxations of a neutral species, with its vibrations, and its single points in four functionals and with spin–orbit coupling, and its ions at that structure, its Hartree–Fock orbitals and its dipole in small fields, in PySCF (13 atoms): 377 s on 8 vCPUs (AMD EPYC).", "ωB97X-D3(BJ) single points of a neutral and its cation, with the neutral's Hartree–Fock orbitals and G0W0 levels, in PySCF (13 atoms): 126 s on 4 vCPUs (Intel Xeon)."]}